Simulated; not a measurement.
{"step": "Hf(NH3)Br2* → Hf(HBr)(NH2)Br*", "face": "HfN(100)", "about": "Part of a network of reactions for the thermal atomic layer deposition of HfN on itself. The slab was cut from the crystal at rev-vdW-DF2's lattice (a = 4.529 Å), and is 6.9 Å thick, with its lowest 50% of atoms held and Hf and N outermost. In rev-vdW-DF2 it had the lowest surface energy of 6 endings with the film's own formula, of 6 low-index faces that aren't polar, each in its smallest cell. In rev-vdW-DF2's tests of this slab with Cl, CO and an adatom, a finer k-mesh than the energies' moved an energy of adsorption by up to 0.02 eV (1.1%), a wider cell (where the site was the same) by 0.01 eV (0.6%), and more held layers by 0.07 eV (3.0%), where the percentages are of those energies' mean size. Its low work function can bring the program's warning of density in the vacuum, but 7.5 Å more vacuum moved the energies of NH₃, NH₂ and Br by at most 0.001 eV (0.1% of their binding). Vibrations are taken on a rigid slab, so by the reduced mass the stretch of a bond to one of its N, other than H's, can be a quarter or more too low.", "method": "Plane-wave PAW DFT in our DFT code. rev-vdW-DF2 made the structures and vibrations, from starts that learned potentials proposed, and r²SCAN+rVV10, optB88-vdW and RPBE are single points on those structures. optB88-vdW is close kin to rev-vdW-DF2, so their agreement shows little, and RPBE has no dispersion, so it binds large fragments too weakly. A star marks what is adsorbed. Each fragment is alone in its cell on a clean face, where a film that grows is crowded and rough. Energies are electronic, with no zero-point energy unless they say so. The slab is Hf40N40, with its lowest 40 atoms held, in a cell of 1.03 nm² by 25 Å, with a dipole correction. Its k-mesh is 2×2 shifted for structures and 3×3 for energies, which are extrapolated from a Gaussian smearing of 0.2 eV. Each energy had a search for lower electronic states. rev-vdW-DF2's also tested for a magnet, and the other methods have spin only where it found one. Wavenumbers are with the slab held still, so by the reduced mass the stretch of a bond to one of its atoms is too low, by up to about half where that atom is much the lighter. Reactants and products are each at their lowest found, and apart, from runs that aren't among those timed here. Atoms count as bonded within 1.22 times the sum of their covalent radii plus 0.1 Å, and hollows of different stacking aren't told apart.", "search": "The learned potential PET-MAD began 36 scans and 80 guesses with the bonds half made, and refined the lowest, which it also tried at 24 other places. Another learned potential climbed from 32 copies of the lowest tops. DFT tried 1 of the lowest paths, and a lower one may exist. Moves between sites and conformers are taken to be faster than the step. One calculator jumped between all these structures, which is the likely cause of any warning on its trajectory's energy.", "known_errors": ["Against 15 barriers of small molecules on Ru, Rh, Ir and NiAl, derived from measurements (three are those of functionals that match molecular beams, one of them RPBE), the mean absolute error was 0.41 eV (46% of the mean size) in rev-vdW-DF2, 0.50 (55%) in r²SCAN+rVV10, 0.35 (39%) in optB88-vdW and 0.16 (18%) in RPBE. On average rev-vdW-DF2 put the 7 from the gas 0.56 eV (77%) too low, the 5 splittings on the surface 0.29 eV (31%) too low and the 3 recombinations 0.28 eV (22%) too high. In rev-vdW-DF2, 29 differences between them of over 0.2 eV (0.87 on average) were 58% off, and 86% had the right sign. So rev-vdW-DF2 missed our pass mark (0.2 eV and 25%, with differences under 50% off and 85% right in sign). RPBE met it. Trends between faces are barely tested. No measured case had a halogen, a precursor or a large ligand, or was on Mo or a silicide.", "In all 26 whole reactions that were checked against tabulated enthalpies (of metal halides, carbonyls and RuO₄), all four methods put the way from the gaseous precursor to the film too far uphill, by a mean 1.6 to 1.9 eV a molecule (47% to 57% of the mean size). Their spread doesn't show this error, and how it's shared among the steps is unknown.", "A random 162 steps were searched again on PET-MAD alone, about three times as hard and from another seed. In rev-vdW-DF2 its top was over 0.1 eV lower (about 14% of a typical barrier) in 24, and that much higher in 11. Only 10 of the lower ones were converged saddles that lead to the products, and those were at most 0.5 eV lower.", "As a test of the program alone, VASP made r²SCAN+rVV10 single points on the same structures for 1099 steps of smaller fragments without spin. Its barriers differed from our DFT code's by a mean 0.004 eV (0.6% of their mean size), and by at most 0.03."], "outcome": "On the lowest proposed path DFT couldn't converge this step's saddle, so the barrier is only an estimate, which may be too high or too low. The top is no stationary point: DFT relaxed it with its reacting coordinates held where PET-MAD's path was highest, and with springs on any other bond within the adsorbate that was about to part. ", "reaction_energy_eV": {"rev-vdW-DF2": 1.43, "r²SCAN+rVV10": 1.6, "optB88-vdW": 1.43, "RPBE": 1.5, "range": "0.17 eV, 11% of their mean size (0.17 eV without RPBE)", "signs": "agree"}, "in_rev-vdW-DF2": {"apart": {"Hf(NH3)Br2*": "Hf to 4 Hf and 1 N; Br to 1 Hf (×2)", "Hf(HBr)(NH2)Br*": "Hf to 4 Hf and 1 N; Br to 1 Hf; N to 1 Hf"}, "at_the_top": {"bonds_to_the_slab_Å": {"Hf1–N(s)": [2.09], "Hf1–Hf(s)": [3.11, 3.13, 3.13, 3.15], "Br3–Hf(s)": [2.81], "N4–Hf(s)": [2.31]}, "own_bonds_Å": {"Hf1–Br2": 3.02, "Hf1–Br3": 2.65, "Hf1–N4": 2.18, "N4–H5": 1.03, "N4–H6": 1.03, "Br2–H7": 1.45}, "bader_charge_e": -0.27, "bader_charges_e": {"Hf1": 1.12, "Br2": -0.17, "Br3": -0.7, "N4": -1.33, "H5": 0.33, "H6": 0.33, "H7": 0.15}, "work_function_eV": {"clean": 2.87, "with_it": 2.82}, "d_band_centre_of_the_bonded_atoms_when_clean_eV": 1.44, "largest_move_of_a_slab_atom_Å": 0.12, "wavenumbers_cm-1": "315i 13 46 47 67 77 80 107 113 154 185 203 366 447 454 633 648 1440 2337 3291 3373", "structure_Å": "Hf1 0.00 0.00 2.08; Br2 -0.16 -0.30 5.07; Br3 1.13 2.30 2.76; N4 -0.97 -1.95 2.27; H5 -1.93 -2.02 2.61; H6 -0.44 -2.76 2.61; H7 -0.75 -1.51 4.54; Hf(s) -1.02 -2.04 -0.03; Hf(s) 1.05 2.08 -0.05; Hf(s) -2.06 1.06 -0.03; Hf(s) 2.08 -1.02 -0.03; N(s) 0.01 0.01 -0.02"}}, "run_times": ["a search for a fragment's poses with the learned potential PET-MAD (87 atoms): 514 s on 16 vCPUs (Intel Xeon).", "a search for a step's saddles with the learned potential PET-MAD (87 atoms): 2,810 s on 16 vCPUs (Intel Xeon).", "rev-vdW-DF2 search for a saddle and its ends in our DFT code, with the learned potential PET-MAD choosing the steps (87 atoms): 974 s on 16 vCPUs (Intel Xeon).", "rev-vdW-DF2 relaxation of a slab in our DFT code (80 atoms): 41 s on 16 vCPUs (AMD EPYC).", "rev-vdW-DF2 single point on a slab in our DFT code, with a search for lower electronic states, 3 runs (80 to 87 atoms): 50 to 1,250 s each on 16 vCPUs (AMD EPYC, Intel Xeon).", "r²SCAN+rVV10 single point on a slab in our DFT code, with a search for lower electronic states, 2 runs (80 to 87 atoms): 185 to 276 s each on 16 vCPUs (AMD EPYC).", "optB88-vdW single point on a slab in our DFT code, with a search for lower electronic states, 2 runs (80 to 87 atoms): 68 to 99 s each on 16 vCPUs (AMD EPYC).", "RPBE single point on a slab in our DFT code, with a search for lower electronic states, 2 runs (80 to 87 atoms): 60 to 86 s each on 16 vCPUs (AMD EPYC, Intel Xeon).", "searches for saddles and their ends with a learned potential, and not DFT (87 atoms): 30 s on one shared H100.", "rev-vdW-DF2 force constants of an adsorbate by finite differences in our DFT code, 2 runs (87 atoms): 392 to 469 s each on 16 vCPUs (AMD EPYC, Intel Xeon)."]}